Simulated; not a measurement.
{"property": "capture of carriers at a defect's level", "host": "monoclinic ZrO₂", "formula": "ZrO2", "space_group": "P2_1/c", "defect": "W on a site of Zr", "symbol": "W_Zr", "level": "(0/-1)", "series": ["Capture at the levels of W_Zr in monoclinic ZrO₂", "Capture at the (0/-1) level of W_Zr in monoclinic ZrO₂, alone and with a neighbouring defect", "Capture at the (0/-1) level of defects on a site of Zr in monoclinic ZrO₂", "Capture at the (0/-1) level of W on a cation's site, in several hosts"], "method": "Every value is calculated by DFT, and not measured, in our plane-wave PAW DFT code. Each is under its method's name: the screened hybrid HSE06; DD-r²SCAN, which is r²SCAN with a share of 1/ε∞ = 0.206 of unscreened exact exchange; the middle-range hybrid HISS; or plain r²SCAN, whose gap is too narrow. The cell has 144 sites, on r²SCAN's lattice, with one mean-value k-point and smooth cutoffs centred on 510 eV (HSE06 and HISS) and 540 eV (DD-r²SCAN and r²SCAN). Each charge's start came from a search of many sites, shapes and spins in r²SCAN and HSE06, on an earlier build. HSE06 relaxed those starts. To find two states that a downhill path joins, one charge's structure is then given the other charge and relaxed. Each method relaxed both states at those spins, and followed each along the line through the minima, with closed shells kept unpolarised. Lower electronic states were searched for at both minima's structures, and not at the other points. The points take a looser SCF tolerance than the default, which moved a test's energy by under 0.2 meV. Where the carrier leaves its orbital on the defect, the difference of the two curves is extended as a straight line. Levels have Kumagai and Oba's correction (Phys. Rev. B 89, 195205), and count from that method's own band edges. The ions beyond the cell are added, as a second vibration that a point charge displaces, to the relaxation energies, Huang–Rhys factors, light, barriers and cross-sections. Cross-sections follow Alkauskas, Yan and Van de Walle (Phys. Rev. B 90, 075202), on each method's anharmonic curves. All take HSE06's electron–phonon coupling with the bands within 26 meV of the edge, uncorrected for the cell's charge, and a point charge's Sommerfeld factor at HSE06's harmonic mean mass. That analysis is by our own code. There is no spin–orbit coupling, dispersion term, vibrational entropy or narrowing of the gap by vibrations.", "lab_check": {"result": "This kind missed most of the marks that were set before it was compared with measurements. Only its levels passed. The figures are HSE06's, mostly for Si, Ge and GaN, and no gate oxide or silicon nitride was checked.", "levels": "Passed in HSE06 and DD-r²SCAN, and missed in the other two. 55 of 57 were found, and missed by 0.13 eV on average (10% of the gap), and by up to 0.67. DD-r²SCAN's missed by 0.13, HISS's by 0.18 and r²SCAN's by 0.28. Differences within a host missed by 0.14 eV, which is 90% of their mean size, though those over 0.2 eV had the right sign in 93% of pairs. The only three in oxides (Ga₂O₃ and ZnO) were all about 0.4 eV too shallow (34 to 71% of their depth). HSE06's gaps of GaN and AlN are 8% too narrow, and the other hybrids' 5 to 16% too wide. Oxides' gaps may be further off.", "relaxation_energies": "Missed. 20 were too large by 0.17 eV on average (53% of the measured mean), as an offset and not a factor, and the other hybrids' were larger still. In GaN about 0.07 eV of that comes from how the measured ones are defined. Changes within a host were good to 28%, and those over 0.1 eV had the right sign in 96% of pairs. Ten phonon energies were 37% too low, largely as they leave out the ions beyond the cell.", "light": "Missed. All 16 energies were too low, by 0.45 eV on average (17%; DD-r²SCAN's missed by 12% and HISS's by 11%) and by up to 1.3 in ZnO, though changes over 0.2 eV within a host all had the right sign. Ten widths in GaN were within 11% on average, but their order was unreliable.", "cross_sections": "Missed badly. 30 of 44 got a value. The 16 that release under three times their relaxation energy were off by a median factor of 10, and by up to 10⁵. The other 14 were off by a median factor of about 6,000, and by up to 10¹⁰ or more, nearly all too low, as were all 7 at attractive centres.", "barriers": "Missed. The cross-sections' own had a value for only 11, which missed by 0.02 eV on average, or as much as their size. Of the 16 classical barriers on the curves, 8 were under 0.1 eV, and the rest were 0.12 to 2.3 eV. So a high barrier or a small cross-section here doesn't show that the real capture is slow."}, "known_error": "A random sample, of 69 levels of 25 defects, was repeated in HSE06 in a cell about twice as large, at one k-point. In gaps over 2 eV the levels moved by 0.3% of the gap on average, the relaxation energies by 1.5% of their mean and the barriers by 5% of theirs. In narrower gaps those were 1.3%, 7% and 27%, the last mostly in a few cases. Cross-sections typically moved under twofold, but at worst by over 10⁵ (in Ge). By the later, fuller set of those repeats, about one in nine distances between the minima, and one in seven Huang–Rhys factors, moved by 10% or more. Searching 26 crossings in all coordinates changed their barriers by about 20% of their mean, and lowered 5 by over 0.1 eV. In a small cell, VASP's HSE06 repeated 172 sums of the two relaxation energies to 0.3% of their mean in the wider gaps, and to 0.5% in the narrower. In one more it ended in another electronic state, and was 55% higher. A barrier that rests on an extended curve is rough. Searching 61 defects again, with three times the random moves, found a lower state at 7 of their 183 stable charges (4%).", "definitions": "Q is the mass-weighted distance along the straight line from the higher charge's minimum (x = 0) to the lower's (x = 1). A charge's relaxation energy is its energy at the other's structure above its own minimum. Its phonon energy is from the cell's curvature along Q about that minimum, and its Huang–Rhys factor counts the phonons in its relaxation. A barrier on the curves is the least classical energy at which the two states meet, with the carrier at its band's edge. Tunnelling or a crossing off the line can make a real activation energy far lower, and a repulsive centre's field adds to it. Marcus's is (released − λ)²/4λ, for the mean relaxation energy λ, where the two are within twofold. A capture is inverted if it releases more than the final charge's relaxation energy. Light's energies are vertical ones, between the level and that band's edge. They're given where they lie in the gap and both charges keep the carrier on the defect, and don't show that it glows. A width is at half height, for a Gaussian. It takes one vibration along the line for all those in the cell, and so is narrower than they would give wherever soft and stiff ones both take part. A cross-section is for direct capture by many phonons alone, into one final structure, and is the coefficient over √(3kT/m), with the density-of-states mass. It leaves out capture through excited or hydrogen-like states, other vibrations, Auger capture and light, so a real one can be far larger. The carrier is taken to be in its band, though many oxides trap holes by themselves. A host's atom between the sites, with an empty site beside it, has sometimes just swung aside by about 1 Å, with its bonds whole. A small v is a vacancy.", "notes_with_values_in_HSE06_unless_they_name_another_method": ["In this host HSE06 traps a hole with no defect, about 0.18 eV from its band's edge. So a defect binds one only by as much as its level is deeper than that."], "band_gap_eV": {"HSE06": 5.29, "DD-r²SCAN": 6.01, "HISS": 6.14, "r²SCAN": 4.15}, "level_above_valence_band_eV": {"HSE06": 4.82, "DD-r²SCAN": 5.15, "HISS": 5.39, "r²SCAN": 4.14}, "distance_between_the_minima_u½Å": {"HSE06": 3.71, "DD-r²SCAN": 3.67, "HISS": 3.63, "r²SCAN": 3.59}, "longest_move_of_an_atom_Å": {"HSE06": 0.36, "DD-r²SCAN": 0.35, "HISS": 0.36, "r²SCAN": 0.33}, "part_of_each_relaxation_energy_from_ions_beyond_the_cell_eV": 0.27, "states": [{"charge": 0, "net_spin_μB": 2, "structure_in_HSE06": "One W lies on a 7-fold site of Zr, with 7 O at 2.02 to 2.20 Å.", "relaxation_energy_eV": {"HSE06": 1.33, "DD-r²SCAN": 1.37, "HISS": 1.42, "r²SCAN": 1.21}, "phonon_energy_meV": {"HSE06": 33, "DD-r²SCAN": 33, "HISS": 34, "r²SCAN": 32}, "Huang_Rhys_factor": {"HSE06": 36.0, "DD-r²SCAN": 36.0, "HISS": 37.0, "r²SCAN": 33.0}}, {"charge": -1, "net_spin_μB": 3, "structure_in_HSE06": "One W lies on a 7-fold site of Zr, with 6 O at 2.03 to 2.23 Å.", "relaxation_is_a_rough_one_from_an_extended_curve_in": "HSE06, DD-r²SCAN, HISS and r²SCAN", "relaxation_energy_eV": {"HSE06": 1.23, "DD-r²SCAN": 1.33, "HISS": 1.47, "r²SCAN": 0.95}, "phonon_energy_meV": {"HSE06": 25, "DD-r²SCAN": 26, "HISS": 27, "r²SCAN": 23}, "Huang_Rhys_factor": {"HSE06": 42.0, "DD-r²SCAN": 45.0, "HISS": 47.0, "r²SCAN": 33.0}}], "electron_capture": {"reaction": "W_Zr(0) + e⁻ → W_Zr(-1)", "centre": "neutral", "energy_released_eV": {"HSE06": 0.47, "DD-r²SCAN": 0.86, "HISS": 0.74, "r²SCAN": 0.01}, "barrier_rests_on_an_extended_curve_in": "DD-r²SCAN, HISS and r²SCAN", "barrier_on_the_curves_eV": {"DD-r²SCAN": 0.05}, "Marcus's_barrier_eV": {"HSE06": 0.13, "DD-r²SCAN": 0.05, "HISS": 0.08, "r²SCAN": 0.26}, "absorbed_light_that_frees_the_carrier_eV": {"HSE06": 1.8, "DD-r²SCAN": 2.22, "HISS": 2.16, "r²SCAN": 1.23}, "doubts_on_the_cross_section": "The coupling along the line is very weak, as it is where symmetry forbids it, so other vibrations, or a band just past the edge, may carry the capture.", "direct_multiphonon_cross_section_at_300_K_cm²": {"HSE06": 2.7e-18, "DD-r²SCAN": 1e-16, "HISS": 1.4e-17, "r²SCAN": 1.4e-20}, "its_range_among_the_hybrids_in_decades": 1.6, "in_HSE06": {"coupling_eV_per_u½Å": 0.0037, "coupling_taken_at": "W_Zr(-1)", "Sommerfeld_factor_at_300_K": 1.0, "coefficient_at_300_K_cm³_per_s": 1.8e-11, "cross_section_cm²": {"150 K": 2.2e-19, "450 K": 8.1e-18}, "its_activation_energy_near_300_K_eV": 0.08}}, "hole_capture": {"reaction": "W_Zr(-1) + h⁺ → W_Zr(0)", "centre": "attractive", "energy_released_eV": {"HSE06": 4.82, "DD-r²SCAN": 5.15, "HISS": 5.39, "r²SCAN": 4.14}, "barrier_rests_on_an_extended_curve_in": "HSE06, DD-r²SCAN, HISS and r²SCAN", "barrier_on_the_curves_eV": {"HSE06": "over 2.5", "DD-r²SCAN": "over 2.5", "HISS": "over 2.5", "r²SCAN": "over 2.5"}, "Marcus's_barrier_eV": {"HSE06": 2.44, "DD-r²SCAN": "over 2.5", "HISS": "over 2.5", "r²SCAN": 2.16}, "emitted_light_eV": {"HSE06": 3.49, "DD-r²SCAN": 3.79, "HISS": 3.98, "r²SCAN": 2.92}, "its_width_at_0_K_eV": {"HSE06": 0.49, "DD-r²SCAN": 0.49, "HISS": 0.5, "r²SCAN": 0.48}, "doubts_on_the_cross_section": "In HSE06 the capture releases over three times its relaxation energy, where one vibration gives far too little, and other routes usually take over. The coupling along the line is very weak, as it is where symmetry forbids it, so other vibrations, or a band just past the edge, may carry the capture. An attractive centre often captures much faster through its hydrogen-like states.", "direct_multiphonon_cross_section_at_300_K_cm²": {"HSE06": "under 1e-24", "DD-r²SCAN": "under 1e-24", "HISS": "under 1e-24", "r²SCAN": "under 1e-24"}, "in_HSE06": {"coupling_eV_per_u½Å": 0.0025, "coupling_taken_at": "W_Zr(-1)", "Sommerfeld_factor_at_300_K": 13.0}}, "agreement_between_methods": {"the_level_lies": {"in the gap's upper half": "HSE06, DD-r²SCAN, HISS and r²SCAN"}, "the_lower_barrier_on_the_curves_is": {"the electron's": "HSE06, DD-r²SCAN, HISS and r²SCAN"}, "the_electron's_capture_is": {"not inverted": "HSE06, DD-r²SCAN, HISS and r²SCAN"}, "the_hole's_capture_is": {"inverted": "HSE06, DD-r²SCAN, HISS and r²SCAN"}, "range_of_λ_among_the_hybrids_as_percent_of_its_mean": 12}, "atoms_in_HSE06": {"orbital_that_takes_the_carrier": "By Löwdin's projections at x = 0.5 and one k-point, which can make like atoms differ, it has 67% on W1 (mostly d) and 6% on O7 (mostly p), and 2% on the half of the atoms that is furthest from the defect.", "bonds_and_near_distances_that_change_most_Å_from_0_to_-1": ["O7–W1 2.196 → 2.760", "O7–Zr2 2.274 → 2.156", "O7–Zr1 2.183 → 2.087", "Zr3–O7 2.173 → 2.086", "O5–W1 2.150 → 2.233", "O4–W1 2.127 → 2.203"], "columns": "atom | place at x = 0, in Å from the defect's middle | move to x = 1, in Å | moments at x = 0 and 1, in μB | Bader charges likewise", "nearest_atoms": ["W1 | 0.00 0.00 0.00 | 0.09 0.10 0.17 | 1.52 2.26 | 2.50 2.07", "O1 | 1.68 1.10 0.24 | 0.15 0.03 0.01 | 0.04 0.07 | -1.30 -1.31", "O2 | 0.78 -0.69 1.77 | 0.07 -0.04 0.13 | 0.03 0.07 | -1.30 -1.32", "O3 | 1.22 -1.48 -0.77 | -0.04 0.00 0.01 | 0.06 0.06 | -1.30 -1.33", "O4 | -1.55 -1.11 0.95 | -0.04 0.00 0.00 | 0.04 0.06 | -1.36 -1.39", "O5 | -0.62 1.48 -1.44 | -0.05 -0.04 -0.02 | 0.04 0.05 | -1.36 -1.38", "O6 | -1.04 1.53 1.17 | -0.03 0.06 0.04 | 0.03 0.05 | -1.36 -1.38", "O7 | -1.09 -1.01 -1.61 | -0.17 -0.19 -0.24 | 0.03 0.04 | -1.36 -1.36", "Zr1 | 0.47 -2.15 -2.64 | -0.03 0.02 -0.01 | 0.02 0.03 | 2.73 2.72", "Zr2 | -2.21 -2.61 -0.45 | 0.02 0.03 -0.03 | 0.01 0.02 | 2.73 2.74", "Zr3 | -1.77 0.44 -3.08 | -0.01 -0.04 -0.01 | 0.01 0.02 | 2.73 2.72", "Zr4 | 2.92 2.60 -0.47 | 0.04 0.02 0.00 | 0.02 0.05 | 2.73 2.71"]}, "curves_in_HSE06": {"columns": "x | Q in u½Å | the cell's energy in eV above its own minimum, of W_Zr(0) | of W_Zr(-1). Brackets mark a point that the curve leaves out, as one charge's electrons are changing their state there or before it, and a dash one that wasn't obtained.", "points": ["-0.88 | -3.28 | 2.670 | (3.188)", "-0.71 | -2.62 | 1.460 | (1.987)", "-0.51 | -1.90 | 0.649 | (1.185)", "-0.32 | -1.18 | 0.218 | (0.762)", "0.00 | 0.00 | 0.000 | (0.555)", "0.25 | 0.93 | 0.092 | 0.555", "0.50 | 1.86 | 0.324 | 0.254", "0.75 | 2.78 | 0.654 | 0.064", "1.00 | 3.71 | 1.061 | 0.000", "1.37 | 5.09 | 1.797 | 0.138", "1.77 | 6.59 | (2.641) | 0.593", "2.20 | 8.15 | – | 1.393", "2.65 | 9.83 | – | 2.595"]}, "host_crystal": {"primitive_cell_Å": ["5.1534 0.0000 -0.0098", "0.0000 5.2249 0.0000", "-0.8617 0.0000 5.2606"], "supercell_matrix": [[-1, -2, -1], [1, -2, 1], [-2, 1, 1]], "nearest_image_Å": 12.5, "means_over_directions_in_r²SCAN": {"optical_permittivity": 4.86, "static_permittivity": 20.1, "mean_longitudinal_optical_phonon_meV": 87}, "masses_of_one_band_and_valley_in_HSE06": {"electron": {"density_of_states": 3.1, "harmonic_mean": 1.4}, "hole": {"density_of_states": 3.3, "harmonic_mean": 2.6}}}, "run_times": ["HSE06 relaxation and search for lower electronic states in our DFT code, 3 runs (144 atoms): 23 to 26 s each on one H100.", "HSE06 in our DFT code: both charges' relaxations, the points of both curves, and the searches for lower electronic states (144 atoms): 282 s on one H100.", "HSE06 relaxation of the perfect supercell, and band edges in the primitive cell, in our DFT code (144 atoms): 16 s on one H200.", "HSE06 electron–phonon couplings with the band edges in our DFT code (144 atoms): 92 s on one H100.", "DD-r²SCAN in our DFT code: both charges' relaxations, the points of both curves, and the searches for lower electronic states (144 atoms): 270 s on one H100.", "DD-r²SCAN relaxation of the perfect supercell, and band edges in the primitive cell, in our DFT code (144 atoms): 24 s on one H200.", "HISS in our DFT code: both charges' relaxations, the points of both curves, and the searches for lower electronic states (144 atoms): 298 s on one H100.", "HISS relaxation of the perfect supercell, and band edges in the primitive cell, in our DFT code (144 atoms): 33 s on one H200.", "r²SCAN in our DFT code: both charges' relaxations, the points of both curves, and the searches for lower electronic states (144 atoms): 1,066 s on 32 vCPUs (AMD EPYC 9755).", "r²SCAN relaxation of the perfect supercell, and band edges in the primitive cell, in our DFT code (144 atoms): 12 s on 32 vCPUs (AMD EPYC)."]}